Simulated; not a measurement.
{"formula": "Sc2SbTe", "space_group": "P6_3/mmc", "property": "Mössbauer parameters", "of": {"nucleus": "121Sb"}, "method": {"name": "r²SCAN+rVV10", "program": "dft", "known_error": "In our tests its isomer shifts missed 16 measured ones by 0.5 mm/s on average, and its quadrupole couplings missed 83 measured ones of various elements, three of them Sb's, by 10% in the median."}, "notes": ["The parameters are for atoms at rest. Velocities are for the γ ray of 37.13 keV. The coupling is eQVzz, for the ground level's tabulated quadrupole moment Q of −543 mb (Stone, IAEA, INDC(NDS)-0833, 2021).", "The isomer shift is against InSb, from the density at the nucleus by a straight line that is fitted to the measured shifts of 16 sites. In our tests that line put InSb itself at +0.47 mm/s, and not at zero. How well it ranks similar crystals hasn't been tested.", "Spin–orbit coupling is left out, which can move the gradients at and beside Sb and Te. In our tests it moved some heavy elements' by next to nothing, and Bi's in Bi₂Se₃ by over half."], "caution": "The crystal's structure or ground state is in some doubt; see the notes after the results.", "structure": {"cell": {"a": 4.134, "c": 13.643}, "sites": [["Sc", "4f", "1/3", "2/3", 0.6175], ["Sb", "2a", 0, 0, 0], ["Te", "2c", "1/3", "2/3", 0.25]], "relaxed_in": "r²SCAN+rVV10", "starting_structure": "a calculated one, made by putting other elements into a structure from the Materials Project or the Crystallography Open Database and relaxing it with the learned potential PET-OMat"}, "values": {"sites": {"Sb": {"isomer_shift_mm_per_s": 1.57, "quadrupole_coupling_mm_per_s": -1.33, "Vzz_1e21_V_per_m2": 3.04, "asymmetry": 0, "Vzz_axis": "along c"}}}, "ground_state": {"method": "r²SCAN+rVV10", "program": "dft", "energy_above_hull_meV_per_atom": 0, "magnetic_order": "none"}, "notes_on_the_results": {"notes": ["By Löwdin's projections, Sb's valence shell holds 1.58 s and 4.12 p electrons, of which the p orbital along the axis of Vzz holds 1.38 electrons, and the two across it 1.37 each on average. These counts move charge from anions to cations, so they compare only between sites with like neighbours, and to about 0.03 electron. In our tests an imbalance of under 0.2 electron followed the gradient poorly. In a few test crystals an s electron was worth about −19 mm/s of shift, and a p electron +1.", "The remaining notes are on the crystal's structure and ground state.", "Learned potentials relaxed some other structures of this formula and put them higher, and DFT didn't calculate them, so one may still be lower."]}, "run_times": {"this_property": ["r²SCAN+rVV10 single point with electric field gradients, 2 runs (8 atoms): 8 s (2,400 k-points) and 8 s (1,125 k-points) on 16 vCPUs (AMD EPYC).", "r²SCAN+rVV10 single point (8 atoms, 576 k-points): 23 s on 4 vCPUs (AMD EPYC).", "Together these used 5.8 vCPU-minutes."]}}